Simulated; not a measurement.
{"formula": "Zr4RuCu", "space_group": "Cmmm", "property": "Bader charges", "method": {"name": "r²SCAN, with Bader's analysis of an all-electron density by linearised augmented plane waves (LAPW), on the structure that was relaxed by PAW", "program": "The DFT code, after a first analysis in the DFT code", "known_error": "LAPW is used since a first analysis by PAW showed a very flat density between the atoms. There a small change of the density can create, remove or multiply the electrons outside the atoms, and the DFT code warns that even a small error or strain can change an atom's charge by over 1 e. We give no figure for LAPW's own error, and these values are for one functional, one volume and one k-mesh, and for its default basis. A larger basis can still change or remove a faint maximum."}, "notes": ["Sites are numbered by element in the order of the structure's list, and are given only where an element's atoms differ by 0.05 e or more.", "A Bader charge is not an oxidation state: in a salt it's usually smaller, and in an alloy it also counts how the atoms share the space.", "Our own script averages the atoms' charges, and gives any maximum of the density on a bond between two like atoms of a non-metal or metalloid to those atoms.", "Electrons between the atoms, as in an electride, count as an atom's unless the density has a maximum there."], "structure": {"cell": {"a": 4.634, "b": 10.764, "c": 4.612}, "sites": [["Zr", "4i", 0, 0.3469, 0], ["Zr", "4j", 0, 0.1517, 0.5], ["Ru", "2a", 0, 0, 0], ["Cu", "2c", 0.5, 0, 0.5]], "relaxed_in": "r²SCAN", "starting_structure": "a calculated one from the Open Quantum Materials Database"}, "values": {"mean_charges_e": {"Zr": 0.82, "Ru": -1.95, "Cu": -1.04}, "charges_of_unlike_sites_e": {"Zr1": 0.85, "Zr2": 0.79}, "mean_basin_volumes_Å3": {"Zr": 17.6, "Ru": 24.9, "Cu": 18.2}, "electrons_outside_the_atoms_per_formula_unit": 0.31}, "ground_state": {"method": "r²SCAN", "program": "dft", "energy_above_hull_meV_per_atom": 23, "magnetic_order": "none"}, "notes_on_the_results": {"notes": ["The density has maxima away from the nuclei, whose 0.31 electrons per formula unit belong to no atom.", "Those maxima are faint: on the way to a nearby nucleus the density falls by at most 0.21%. The charges of a formula unit's atoms add up to the electrons outside the atoms, and so depend on them too.", "No other run in this record confirms LAPW's figures."]}, "run_times": {"this_property": ["r²SCAN single point with Bader charges (6 atoms, 864 k-points): 32 s on 4 vCPUs (AMD EPYC).", "r²SCAN all-electron LAPW single point with Bader charges (6 atoms, 864 k-points): 2.0 min on 4 vCPUs (Intel Xeon).", "Together these used 10 vCPU-minutes."]}}